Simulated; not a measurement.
{"formula": "Sc6Zn5Ge", "space_group": "Cmmm", "property": "plasma frequency and Fermi velocity", "method": {"name": "r²SCAN", "program": "The DFT code and BoltzTraP2 26.3.1", "known_error": "In our tests on 28 metals, its plasma frequencies missed the measured ones by 13% in the median and were mostly too high, most of all in the magnets Fe and FeSn, at 1.7 and 2.6 times the measured."}, "notes": ["BoltzTraP2 interpolated the bands from 1122 irreducible k-points. The sums over the Fermi surface are at 300 K, without spin–orbit coupling. The plasma frequency is Drude's, unscreened. All electrons are taken to have one mean free path λ, which isn't calculated. Correlations that make electrons heavier are left out."], "values": {"plasma_frequency_eV": 2.92, "rms_fermi_velocity_1e5_m_per_s": 2.71, "resistivity_times_mean_free_path_1e-16_ohm_m2": 18.1, "lowest_plasma_frequency_eV": 2.56, "highest_plasma_frequency_eV": 3.23, "resistivity_times_mean_free_path_along_best_axis_1e-16_ohm_m2": 16.0, "resistivity_times_mean_free_path_along_worst_axis_1e-16_ohm_m2": 22.5}, "structure": {"cell": {"a": 4.707, "b": 14.202, "c": 6.608}, "sites": [["Sc", "4k", 0, 0, 0.2525], ["Sc", "8n", 0, 0.3342, 0.2479], ["Zn", "2b", 0.5, 0, 0], ["Zn", "4i", 0, 0.1663, 0], ["Zn", "4j", 0, 0.1771, 0.5], ["Ge", "2c", 0.5, 0, 0.5]], "relaxed_in": "r²SCAN", "starting_structure": "a calculated one from the Alexandria database"}, "ground_state": {"method": "r²SCAN", "program": "dft", "energy_above_hull_meV_per_atom": 39, "magnetic_order": "none"}, "notes_on_the_results": {"notes": ["The plasma frequency is 3.23 eV along c, 2.94 along a and 2.56 along b, with a root mean square of 2.92. On their own k-mesh, these sums have 0.82 states per eV and atom at the Fermi level.", "The resistivity times λ is 16.0 × 10⁻¹⁶ Ω m² along c, 17.1 along a and 22.5 along b, with a harmonic mean of 18.1."]}, "run_times": {"this_property": ["r²SCAN single point with band energies, 7 runs (12 atoms, 192 k-points): from 9 s (bands at 171 k-points) to 37 s (bands at 1,122 k-points) on 16 vCPUs (AMD EPYC), summing to 2.0 min.", "BoltzTraP2, band interpolation and Boltzmann transport, 4 runs (12 atoms, 8 bands): from 4 s (70 irreducible k-points) to 10 s (1,122 irreducible k-points) on 4 vCPUs (AMD EPYC), summing to 23 s.", "Together these used 33 vCPU-minutes."]}}